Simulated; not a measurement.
{"formula": "Rb2TeO4", "space_group": "C2/m", "property": "refractive index and optical absorption", "method": {"name": "r²SCAN by independent particles, moved to HSE06's gap, without excitons, local fields, phonons or spin–orbit coupling", "program": "dft", "known_error": "In our tests on 54 crystals with direct gaps over 1.2 eV, it missed the refractive index measured below the gap by 3% on average, while Abbe numbers were about a quarter too high, and absorption near the edge was often only half the measured."}, "notes": ["If p, d or f levels of Te form a band edge, spin–orbit coupling mixes them, which can brighten a weak or forbidden transition, though not one that parity forbids, and can shrink the spread between polarisations.", "The remaining notes are on the crystal's structure and ground state.", "The gap in r²SCAN is typically 20 to 30% too narrow, by our tests."], "values": {"refractive_index_at_long_wavelengths": 1.64, "electronic_permittivity": 2.7, "refractive_index_at_589_nm": 1.67, "refractive_index_at_589_nm_by_polarisation": {"at 40° from c": 1.66, "along b": 1.66, "at 14° from a": 1.67}, "birefringence_at_long_wavelengths": 0.015, "birefringence_at_589_nm": 0.016, "abbe_number": 38, "onset_of_direct_absorption_at_1_per_μm_eV": 5.01, "onset_above_band_gap_eV": 0.41, "onset_of_direct_absorption_at_10_per_μm_eV": 5.41, "direct_absorption_at_589_nm_per_μm": 0, "efficiency_of_an_ideal_solar_cell_0.5_μm_thick_by_direct_absorption_percent": 0.0}, "structure": {"cell": {"a": 12.979, "b": 6.329, "c": 7.934, "beta": 116.13}, "sites": [["Rb", "4i", 0.0104, 0, 0.2359], ["Rb", "4i", 0.3451, 0, 0.254], ["Te", "4i", 0.3253, 0, 0.7768], ["O", "4i", 0.1709, 0, 0.6247], ["O", "4i", 0.4097, 0, 0.6441], ["O", "8j", 0.1419, 0.2635, 0.0776]], "relaxed_in": "r²SCAN", "starting_structure": "a calculated one from the Open Quantum Materials Database"}, "ground_state": {"method": "r²SCAN", "program": "dft", "energy_above_hull_meV_per_atom": 0, "magnetic_order": "none"}, "notes_on_the_results": {"notes": ["Every transition is moved up by 1.21 eV, which makes the least direct gap 4.74 eV, as in HSE06. The band gap in HSE06 is 4.60 eV, and without phonons nothing is absorbed between the two.", "The transition across r²SCAN's least direct gap, at Γ, is forbidden or nearly so: its Kane energy 2|p|²/m is under 0.01 eV. The first transition at that point whose mean Kane energy is 1 eV or more lies 0.43 eV higher.", "Some polarisation reaches 1 per μm at 4.84 eV, and at 5.19 eV all of them do, a spread of 0.34 eV. The first polarisation lies nearly perpendicular to the bc plane and the last along b, 90° apart.", "Up to 12 eV, the mean ε₂, smoothed by 0.1 eV, has peaks of 2.6 at 6.6 eV and 4.3 at 9.3 eV.", "The onsets share the error of HSE06's gap. In our tests on crystals other than halides to which it gave 4 to 6 eV, HSE06 missed 14 measured band gaps by 0.4 eV on average, nearly always too narrow, and 28 edges of absorption by as much, either way."]}, "run_times": {"this_property": ["HSE06 single point with band energies (14 atoms, 3×3×3 k-mesh, bands at 5 k-points): 20 s on 16 vCPUs (Intel Xeon).", "r²SCAN single point with independent-particle optics (14 atoms, 60 k-points, 114 bands, k·p interpolation between the k-points): 57 s on 4 vCPUs (Intel Xeon).", "r²SCAN single point with independent-particle optics (14 atoms, 60 k-points, 1 k-point for the optics, 30 empty bands): 25 s on 4 vCPUs (Intel Xeon).", "Together these used 11 vCPU-minutes."]}}